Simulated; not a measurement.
{"formula": "La4Ni2In3", "space_group": "P2/m", "property": "optical response and colour of a metal", "method": {"name": "r²SCAN", "program": "dft", "known_error": "In our tests on 21 metals, its reflectance near 633 nm missed the measured one by 4 percentage points in the median, but by 19 to 28 in copper, TiN and AuAl₂, and in an earlier test by 38 in VN."}, "notes": ["The spectrum is that of independent particles, without local fields or spin–orbit coupling. The free electrons' damping isn't calculated, but taken as 0.1 eV. The transitions between bands are smeared by 0.1 eV, and their lifetimes, which would smooth peaks and dips, are left out.", "A reflectance is a flat surface's at normal incidence, and the colour is that of its mirror reflection in daylight. They and ε are means over polarisations. The film is free-standing and has that mean ε, and the sunlight is AM1.5G. The sphere is far smaller than the wavelength, and a value for a range is a mean over photon energy.", "r²SCAN misplaces the f levels of La, so the transitions from or to them are unreliable.", "The lowest plasmon is taken as the first energy at which ε₁ rises through zero with an ε₂ under 2, or under 5 if that zero is sharp. The strongest peak of energy loss can lie far higher. Over 8 eV ε₁ often grazes zero, so the plasmon can be many eV wide, and another zero could have counted. Its energy hasn't been tested against measurement."], "structure": {"cell": {"a": 7.681, "b": 3.833, "c": 8.67, "beta": 110.71}, "sites": [["La", "2m", 0.0915, 0, 0.7197], ["La", "2m", 0.395, 0, 0.1895], ["Ni", "2n", 0.3335, 0.5, 0.9285], ["In", "1b", 0, 0.5, 0], ["In", "2n", 0.2963, 0.5, 0.4919]], "relaxed_in": "r²SCAN", "starting_structure": "a guess, made by putting other elements into another crystal's structure, and relaxing or resizing it with learned potentials"}, "values": {"unscreened_plasma_energy_of_free_electrons_eV": 2.78, "least_unscreened_plasma_energy_over_polarisations_eV": 2.07, "polarisation_of_plasmon_and_onset": "in the direction in which the crystal conducts best", "lowest_plasmon_eV": 11.9, "interband_onset_eV": null, "reflectance_percent": {"450 nm": 52, "550 nm": 56, "633 nm": 56, "650 nm": 56}, "permittivity_at_633_nm": {"ε1": -1.2, "ε2": 21}, "interband_ε2": {"0.5 eV": 68, "0.75 eV": 49, "1 eV": 33, "1.25 eV": 26, "1.5 eV": 24, "2 eV": 21, "3 eV": 12, "5 eV": 7.0}, "plasmonic_quality_−ε1/ε2_at_633_nm": 0.06, "colour_CIELAB": {"L*": 79, "a*": -1, "b*": 3, "C*": 3}, "sunlight_absorbed_by_an_opaque_piece_percent": 42, "daylight_through_a_10_nm_film_percent": 24, "width_of_hyperbolic_range_eV": 0.0, "absorption_of_a_small_sphere_in_water_um2_per_um3": {"400 to 700 nm": 17, "700 to 1350 nm": 5.5}, "mean_interband_ε2_from_800_to_2500_nm": 38}, "ground_state": {"method": "r²SCAN", "program": "dft", "energy_above_hull_meV_per_atom": 16, "magnetic_order": "none"}, "notes_on_the_results": {"notes": ["The free electrons' plasma energy is 2.78 eV (3.4 along b, 2.7 nearly perpendicular to the ab plane and 2.1 at 9° from a). The plasmon is given for light polarised in the direction in which the crystal conducts best. That polarisation's ε₁ first rises through zero at 1.18 eV, but with an ε₂ of 23 that is too damped to count as a plasmon. The lowest zero that is sharp, or has little loss, is the plasmon at 11.90 eV.", "For light polarised in the direction in which the crystal conducts best, the ε₂ of the transitions between bands is already over 1 at 0.3 eV, the lowest energy that is looked at, so no onset is given. A clear window, in which it stays under 1 just above the plasmon, is looked for only where the plasmon lies under 5 eV.", "At 633 nm, by axis, ε is −3.1 + 19i at 53° from a, −1.6 + 24i along b and 1.1 + 20i at 32° from c. Depending on the polarisation, the reflectance runs from 53 to 58%, a contrast of 5 points.", "The absorption of a small sphere of it in water has no strong, clear peak between 0.5 and 5 eV, but rises to 76 μm² per μm³ by 5 eV. The sphere's plasmon needs ε₁ near −3.5 and a small ε₂.", "From 0.3 eV, the lowest energy that is looked at, to 2.13 eV, ε₁ is negative for one polarisation and positive for another. But to count as hyperbolic it has to be larger in size than ε₂ in both, and no such range is 0.05 eV wide. Within that stretch it comes nearest at 0.76 eV, where ε is −20 + 38i along b and 11 + 45i along a."]}, "run_times": {"this_property": ["r²SCAN single point with independent-particle optics (9 atoms, 270 k-points, 185 bands, k·p interpolation between the k-points): 4.7 min on 4 vCPUs (AMD EPYC)."]}}